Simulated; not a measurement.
{"step": "CHCC* → CCC* + H*", "face": "ZrSi₂(021)", "about": "Part of a network of reactions for the thermal atomic layer deposition of ZrSi2 on itself. The slab was cut from the crystal at rev-vdW-DF2's lattice (a = 3.698, b = 14.789, c = 3.674 Å), and is 8.9 Å thick, with its lowest 56% of atoms held and Si outermost. In rev-vdW-DF2 it had the lowest surface energy, by only 2.8%, of 36 endings of 9 low-index faces that aren't polar, each in its smallest cell, at chemical potentials midway between those of the film's equilibria with its two neighbouring solids. In rev-vdW-DF2's tests of this slab with Cl, CO and an adatom, a finer k-mesh than the energies' moved an energy of adsorption by up to 0.02 eV (1.3%), a wider cell (where the site was the same) by 0.03 eV (2.3%), and more held layers by 0.10 eV (7.1%), where the percentages are of those energies' mean size. By rev-vdW-DF2's static energies this ending would take up more Si even at the film's Si-poor limit, so a lone fragment here binds to a face that would probably be partly covered.", "method": "Plane-wave PAW DFT in our DFT code. rev-vdW-DF2 made the structures and vibrations, from starts that learned potentials proposed, and r²SCAN+rVV10, optB88-vdW and RPBE are single points on those structures. optB88-vdW is close kin to rev-vdW-DF2, so their agreement shows little, and RPBE has no dispersion, so it binds large fragments too weakly. A star marks what is adsorbed. Each fragment is alone in its cell on a clean face, where a film that grows is crowded and rough. Energies are electronic, with no zero-point energy unless they say so. The slab is Zr18Si36, with its lowest 30 atoms held, in a cell of 0.92 nm² by 25 Å, with a dipole correction. Its k-mesh is 2×2 shifted for structures and 3×3 for energies, which are extrapolated from a Gaussian smearing of 0.2 eV. Each energy had a search for lower electronic states. rev-vdW-DF2's also tested for a magnet, and the other methods have spin only where it found one. Wavenumbers are with the slab held still, so by the reduced mass the stretch of a bond to one of its atoms is too low, by up to about half where that atom is much the lighter. Reactants and products are each at their lowest found, and apart, from runs that aren't among those timed here. Atoms count as bonded within 1.22 times the sum of their covalent radii plus 0.1 Å, and hollows of different stacking aren't told apart.", "search": "The learned potential PET-MAD began 18 scans and 40 guesses with the bonds half made, and refined the lowest, which it also tried at 24 other places. Another learned potential climbed from 32 copies of the lowest tops. DFT tried 2 of the lowest paths, and a lower one may exist. Moves between sites and conformers are taken to be faster than the step. One calculator jumped between all these structures, which is the likely cause of any warning on its trajectory's energy.", "known_errors": ["Against 15 barriers of small molecules on Ru, Rh, Ir and NiAl, derived from measurements (three are those of functionals that match molecular beams, one of them RPBE), the mean absolute error was 0.41 eV (46% of the mean size) in rev-vdW-DF2, 0.50 (55%) in r²SCAN+rVV10, 0.35 (39%) in optB88-vdW and 0.16 (18%) in RPBE. On average rev-vdW-DF2 put the 7 from the gas 0.56 eV (77%) too low, the 5 splittings on the surface 0.29 eV (31%) too low and the 3 recombinations 0.28 eV (22%) too high. In rev-vdW-DF2, 29 differences between them of over 0.2 eV (0.87 on average) were 58% off, and 86% had the right sign. So rev-vdW-DF2 missed our pass mark (0.2 eV and 25%, with differences under 50% off and 85% right in sign). RPBE met it. Trends between faces are barely tested. No measured case had a halogen, a precursor or a large ligand, or was on Mo or a silicide.", "A random 162 steps were searched again on PET-MAD alone, about three times as hard and from another seed. In rev-vdW-DF2 its top was over 0.1 eV lower (about 14% of a typical barrier) in 24, and that much higher in 11. Only 10 of the lower ones were converged saddles that lead to the products, and those were at most 0.5 eV lower.", "As a test of the program alone, VASP made r²SCAN+rVV10 single points on the same structures for 1099 steps of smaller fragments without spin. Its barriers differed from our DFT code's by a mean 0.004 eV (0.6% of their mean size), and by at most 0.03."], "outcome": "The top is a saddle that was converged on DFT's forces, with a negative curvature along its mode. DFT relaxations from its two sides gave the structures before and after it. Those could stop at 0.05 eV/Å, so either may be a shelf and no true minimum.", "top_above_the_reactants_eV": {"rev-vdW-DF2": 1.41, "r²SCAN+rVV10": 1.49, "optB88-vdW": 1.45, "RPBE": 1.47, "range": "0.08 eV, 5% of their mean size (0.08 eV without RPBE)"}, "reaction_energy_eV": {"rev-vdW-DF2": 0.41, "r²SCAN+rVV10": 0.39, "optB88-vdW": 0.4, "RPBE": 0.48, "range": "0.09 eV, 21% of their mean size (0.02 eV without RPBE)", "signs": "agree"}, "rates": {"about": "By transition-state theory, at kT/h over the highest in free energy of the top and the two sides, with no tunnelling, diffusion or count of equivalent paths. Where two fragments meet, a constant is per site, and is to be multiplied by both coverages. The adsorbate's atoms vibrate harmonically on a rigid slab, with imaginary modes and those under 50 cm⁻¹ raised to that, which understates the entropy of what is loosely bound.", "°C": [200, 300, 400], "forward": {"rev-vdW-DF2_zero_point_change_to_the_top_eV": -0.14, "rev-vdW-DF2_prefactor_over_the_top_at_300_°C_per_s": "7.8e+12", "log10_rate_constant_per_s": {"rev-vdW-DF2": [-0.7, 1.7, 3.4], "r²SCAN+rVV10": [-1.5, 1.1, 2.9], "optB88-vdW": [-1.1, 1.4, 3.2], "RPBE": [-1.3, 1.2, 3.0], "range": [0.8, 0.6, 0.5], "range_without_RPBE": [0.8, 0.6, 0.5]}}, "backward": {"rev-vdW-DF2_zero_point_change_to_the_top_eV": -0.05, "rev-vdW-DF2_prefactor_over_the_top_at_300_°C_per_s": "9.0e+12", "log10_rate_constant_per_s": {"rev-vdW-DF2": [2.8, 4.6, 5.9], "r²SCAN+rVV10": [1.7, 3.7, 5.1], "optB88-vdW": [2.2, 4.1, 5.5], "RPBE": [2.8, 4.6, 5.9], "range": [1.1, 0.9, 0.8], "range_without_RPBE": [1.1, 0.9, 0.8]}}}, "in_rev-vdW-DF2": {"apart": {"CHCC*": "C to 1 Si and 2 Zr; C to 1 Zr; C to 1 Si and 1 Zr", "CCC*": "C to 1 Si and 1 Zr; C to 1 Zr; C to 1 Si and 2 Zr", "H*": "H to 1 Si and 1 Zr"}, "along_the_path": {"before": {"eV_against_the_top_on_the_structures_mesh": -0.86, "parting_C3–H4_Å": 1.1, "bonded": "C to 1 Si and 1 Zr (×2); C to 1 Zr"}, "top": {"eV_against_the_top_on_the_structures_mesh": 0.0, "parting_C3–H4_Å": 1.51, "bonded": "C to 1 Si and 1 Zr; C to 1 Zr; C to 1 Si and 2 Zr; H to 1 Zr"}, "after": {"eV_against_the_top_on_the_structures_mesh": -0.91, "parting_C3–H4_Å": 2.74, "bonded": "C to 1 Si and 1 Zr; C to 1 Zr; C to 1 Si and 2 Zr; H to 1 Si and 1 Zr"}}, "at_the_top": {"bonds_to_the_slab_Å": {"C1–Si(s)": [1.81], "C1–Zr(s)": [2.49], "C2–Zr(s)": [2.35], "C3–Si(s)": [1.87], "C3–Zr(s)": [2.39, 2.54], "H4–Zr(s)": [1.99]}, "own_bonds_Å": {"C1–C2": 1.27, "C2–C3": 1.36}, "bader_charge_e": -2.27, "bader_charges_e": {"C1": -0.77, "C2": -0.4, "C3": -1.0, "H4": -0.09}, "work_function_eV": {"clean": 4.95, "with_it": 4.91}, "d_band_centre_of_the_bonded_atoms_when_clean_eV": 1.31, "largest_move_of_a_slab_atom_Å": 0.25, "wavenumbers_cm-1": "1214i 221 293 325 397 502 540 564 803 1217 1455 1822", "structure_Å": "C1 0.00 0.00 0.85; C2 -0.33 1.22 1.00; C3 -0.50 2.51 0.60; H4 0.99 2.77 0.53; Zr(s) -1.41 0.80 -1.04; Si(s) 0.84 -0.89 -0.49; Zr(s) 0.56 3.80 -1.12; Si(s) -2.05 3.48 0.16"}}, "run_times": ["a search for a fragment's poses with the learned potential PET-MAD (58 atoms): 314 s on 16 vCPUs (Intel Xeon).", "a search for a step's saddles with the learned potential PET-MAD (58 atoms): 479 s on 16 vCPUs (AMD EPYC).", "rev-vdW-DF2 search for a saddle and its ends in our DFT code, with the learned potential PET-MAD choosing the steps (58 atoms): 306 s on 16 vCPUs (AMD EPYC).", "rev-vdW-DF2 relaxation of a slab in our DFT code (54 atoms): 18 s on 16 vCPUs (AMD EPYC).", "rev-vdW-DF2 single point on a slab in our DFT code, with a search for lower electronic states, 3 runs (54 to 58 atoms): 11 to 176 s each on 16 vCPUs (AMD EPYC).", "r²SCAN+rVV10 single point on a slab in our DFT code, with a search for lower electronic states, 2 runs (54 to 58 atoms): 105 to 127 s each on 16 vCPUs (Intel Xeon).", "optB88-vdW single point on a slab in our DFT code, with a search for lower electronic states, 2 runs (54 to 58 atoms): 50 s each on 16 vCPUs (Intel Xeon).", "RPBE single point on a slab in our DFT code, with a search for lower electronic states, 2 runs (54 to 58 atoms): 16 to 32 s each on 16 vCPUs (AMD EPYC).", "searches for saddles and their ends with a learned potential, and not DFT (58 atoms): 19 s on one shared H100.", "rev-vdW-DF2 force constants of an adsorbate by finite differences in our DFT code (58 atoms): 920 s on 16 vCPUs (Intel Xeon)."]}